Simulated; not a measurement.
{"material": "amorphous SiO₂/largely crystalline HfO₂ with an oxide layer of 75% Ac and 25% Pm", "family": "dipole layers between amorphous silica and largely crystalline hafnia", "design": {"dopant": "Ac", "codopant": "Pm", "share": 25}, "added_cations_1e14_per_cm2": {"Ac": 5.44, "Pm": 1.81}, "method": "Learned potentials made this structure. NEP89 quenched the two films, and PET-MAD relaxed them, and then, with every mass set to 25 u, melted the middle of the stack at 5000 K, held it at 3200 K for 4.5 ps, cooled it to 1400 K in 9 ps and then to 100 K, and relaxed it. r²SCAN in our DFT code at 500 eV (PAW, Γ point, dipole correction) then relaxed it for up to 12 steps, towards 0.12 eV/Å. Atoms tagged 0 stayed where the potentials put them, and those tagged 2 moved as one body. The undoped stacks' and crystalline oxides' values were calculated beforehand in our DFT code, with the same PAW files. A threshold shift is the vacuum step of a blank, which is the same stack with a layer of HfO₂, less this stack's. The learned potential is poor for open 4f shells, so it melted La in place of Pm, and only the DFT relaxation tells the two apart. There Pm is trivalent, with its 4f electrons held in the core, so their levels are left out of the gap.", "check_against_measurements": "This method missed its check: for six elements, differences between mean shifts were 0.32 V off, where 0.25 was allowed and predicting no change gives 0.44. That supports a large change's direction, and not its size. The other quantities are unchecked. No measured shift was compared for Ac. No measured shift was compared for Pm.", "limits": "There is no silicon channel, gate metal or fixed charge, and the layer was put at the interface by hand. The potentials have no explicit long-range electrostatics. PET-MAD's energies favour large dipoles more than r²SCAN's do, so it probably exaggerates differences between layers. The slab's free faces can set its gap. The melt's height is fixed by an assumed volume for each oxide, which the added thickness mostly repeats.", "note": "This is one small glass. Its step scatters from glass to glass by 0.6 to 1.2 V, depending on the layer, so only the mean of many is a prediction. A state's shares are as our DFT code divides it among the atoms, and another division would give other shares.", "caution": "Some of these results are doubtful; see the notes after them.", "zero_of_the_shifts": "The blank only adds HfO₂ to HfO₂, which should shift nothing, yet its vacuum step lies 0.26 ± 0.05 V from that of the stack with no layer, for an unknown cause. So the zero of these shifts is unsure by about that much, and those from the blank were mostly more negative than the measured ones.", "threshold_shift_of_all_cells_V": {"mean": -0.536, "standard_error": 0.059, "cells": 127, "mean_from_the_stack_with_no_layer": -0.267}, "r2SCAN": {"vacuum_step_hafnia_less_silica_eV": -0.082, "slab_gap_eV": 3.938, "highest_filled_state_shares": {"O": 0.94, "Si": 0.0, "Hf": 0.01, "Ac": 0.05, "Pm": 0.0}, "lowest_empty_state_shares": {"O": 0.63, "Si": 0.12, "Hf": 0.2, "Ac": 0.03, "Pm": 0.02}, "threshold_shift_V": -0.886, "largest_force_left_eV_per_angstrom": 0.106, "dopants": {"Ac": {"effective_coordination_number": 5.4, "oxygen_bond_angstrom": 2.501, "share_of_its_oxygens_on_Si": 0.54, "share_of_its_oxygens_on_Hf": 0.42}, "Pm": {"effective_coordination_number": 5.63, "oxygen_bond_angstrom": 2.389, "share_of_its_oxygens_on_Si": 0.54, "share_of_its_oxygens_on_Hf": 0.38}}, "Si_O_Si_bridges": 42, "oxygens_on_one_Si": 12, "O_O_bonds": 0}, "structure_from_the_learned_potentials": {"cell_angstrom": [10.5, 10.5, 30.0], "elements": "O O O Si O O Si O O Si Si Si O O Si Si O Si O Si O Si Si Si O O Si O Si O O O Si Si O O Si O O Si O O Si O O O O O O O O O O Si O Si Si O O Si O O O O O O O O Si O O O O Hf Hf O O O O O O O O Hf Hf O O Hf O O O Hf O O O O Hf Hf O O O O Hf O Hf O O O Hf O Hf Hf O O O O O Hf Hf Hf O O O Hf Hf O O Hf O Hf O O O Hf O Hf O O O O Hf O Hf O Ac O O O O Ac Ac O O Pm O Ac O O O Ac O Ac O Pm", "tags": "01101111001111000100001000001101110101111011110100001100111001111000101021211221222121121211111111222211122221221211122112212211122222112112221111111111111111111111", "positions_angstrom": [[9.99, 1.163, 5.502], [3.573, 10.176, 9.516], [8.199, 6.782, 16.358], [6.334, 0.602, 7.292], [10.449, 8.447, 9.478], [7.275, 5.003, 12.623], [8.31, 4.016, 11.88], [10.117, 9.282, 12.022], [8.33, 4.993, 7.995], [7.31, 4.896, 9.259], [0.354, 1.806, 9.384], [4.416, 8.846, 9.928], [7.248, 0.871, 11.278], [10.407, 3.017, 10.35], [10.016, 8.405, 7.883], [2.273, 7.023, 7.112], [2.165, 5.665, 6.214], [6.676, 6.291, 11.81], [5.89, 4.426, 8.578], [10.462, 2.546, 6.292], [2.137, 4.033, 8.284], [7.879, 7.685, 6.069], [3.866, 5.048, 12.122], [8.198, 4.75, 6.378], [9.816, 9.944, 7.382], [5.176, 10.099, 6.74], [4.969, 8.501, 6.962], [7.59, 0.715, 6.274], [7.414, 1.331, 12.835], [7.023, 6.199, 10.215], [8.616, 7.689, 7.507], [5.107, 6.116, 12.198], [0.514, 4.088, 11.386], [9.725, 9.536, 10.493], [2.608, 6.528, 8.637], [7.827, 3.802, 10.343], [9.007, 10.452, 6.057], [1.285, 3.385, 12.583], [3.619, 4.777, 10.518], [6.979, 10.173, 10.24], [3.955, 1.554, 11.441], [3.49, 7.952, 6.518], [6.692, 7.406, 16.29], [8.188, 9.131, 10.336], [10.043, 0.53, 9.97], [5.887, 1.701, 13.351], [8.546, 9.016, 5.305], [9.706, 4.848, 12.007], [6.987, 0.029, 8.657], [0.841, 7.789, 7.162], [8.214, 6.169, 5.535], [1.482, 3.083, 5.931], [3.656, 7.908, 10.947], [4.314, 2.064, 12.946], [6.249, 7.796, 6.224], [5.566, 3.624, 7.18], [2.453, 5.132, 9.445], [7.826, 6.202, 19.435], [1.932, 1.599, 9.66], [2.477, 4.132, 6.699], [10.492, 2.224, 7.874], [8.405, 2.633, 12.668], [5.671, 9.422, 10.797], [2.026, 10.331, 11.669], [2.726, 5.771, 12.974], [5.664, 2.043, 7.492], [4.088, 3.887, 6.551], [4.992, 8.235, 8.551], [2.87, 0.657, 10.597], [6.736, 4.058, 6.131], [1.183, 5.291, 10.476], [9.41, 3.754, 5.948], [3.493, 0.422, 22.681], [8.636, 0.558, 20.528], [2.081, 5.679, 23.166], [4.457, 2.146, 19.937], [2.315, 9.18, 20.889], [8.702, 2.18, 24.645], [8.703, 9.176, 24.646], [2.622, 4.202, 16.537], [0.966, 0.429, 22.88], [6.217, 3.93, 22.881], [0.644, 9.18, 24.692], [1.625, 5.467, 18.022], [9.997, 0.428, 24.273], [6.522, 5.075, 17.462], [1.99, 0.712, 19.112], [2.082, 9.179, 23.166], [3.717, 5.677, 19.118], [8.702, 5.68, 24.648], [0.652, 2.194, 15.602], [0.515, 3.631, 20.57], [7.273, 2.007, 20.96], [6.154, 7.839, 17.793], [10.358, 5.042, 19.352], [4.567, 10.081, 19.432], [3.15, 7.258, 20.492], [6.416, 2.501, 19.101], [8.745, 7.423, 22.688], [3.452, 9.177, 24.639], [8.745, 0.424, 22.69], [0.643, 2.18, 24.694], [1.143, 9.393, 18.974], [2.04, 3.656, 19.091], [1.505, 8.387, 15.487], [6.218, 0.431, 22.88], [3.492, 3.926, 22.682], [0.964, 3.929, 22.878], [4.745, 7.429, 24.267], [1.964, 6.703, 16.399], [7.333, 9.18, 23.173], [2.08, 2.18, 23.165], [1.691, 9.602, 17.089], [5.891, 2.179, 24.694], [5.677, 4.279, 20.107], [7.253, 0.514, 18.809], [1.68, 7.388, 19.062], [4.744, 0.428, 24.266], [9.997, 3.928, 24.272], [3.651, 3.95, 20.454], [2.22, 2.397, 21.158], [0.967, 7.428, 22.88], [6.218, 7.43, 22.882], [5.9, 6.007, 19.089], [4.745, 3.929, 24.267], [5.892, 5.679, 24.695], [9.807, 9.902, 19.263], [6.262, 9.224, 19.362], [7.385, 9.392, 20.98], [7.332, 2.18, 23.172], [3.45, 2.177, 24.636], [3.452, 5.68, 24.637], [0.645, 5.678, 24.692], [9.997, 7.428, 24.272], [2.245, 5.505, 21.118], [8.676, 5.177, 17.947], [3.494, 7.425, 22.681], [10.442, 5.034, 16.868], [10.012, 2.044, 20.364], [8.742, 3.927, 22.69], [7.332, 5.68, 23.174], [5.892, 9.181, 24.694], [3.32, 0.614, 20.561], [5.62, 6.556, 15.352], [8.804, 8.425, 14.092], [7.941, 3.146, 15.463], [6.711, 8.791, 15.377], [4.403, 3.712, 12.88], [8.202, 0.383, 13.837], [1.574, 7.754, 11.97], [0.835, 1.025, 13.484], [0.424, 7.158, 14.148], [8.195, 3.212, 18.31], [5.007, 8.172, 13.765], [0.052, 9.78, 14.98], [5.851, 3.965, 15.5], [5.128, 7.599, 20.218], [7.074, 7.632, 12.549], [5.313, 2.422, 17.331], [9.0, 1.564, 16.524], [2.816, 8.755, 14.067], [2.774, 1.924, 17.051], [3.324, 1.613, 14.122], [1.141, 4.823, 14.86]]}, "structure_after_r2SCAN": {"cell_angstrom": [10.5, 10.5, 30.0], "elements": "O O O Si O O Si O O Si Si Si O O Si Si O Si O Si O Si Si Si O O Si O Si O O O Si Si O O Si O O Si O O Si O O O O O O O O O O Si O Si Si O O Si O O O O O O O O Si O O O O Hf Hf O O O O O O O O Hf Hf O O Hf O O O Hf O O O O Hf Hf O O O O Hf O Hf O O O Hf O Hf Hf O O O O O Hf Hf Hf O O O Hf Hf O O Hf O Hf O O O Hf O Hf O O O O Hf O Hf O Ac O O O O Ac Ac O O Pm O Ac O O O Ac O Ac O Pm", "tags": "01101111001111000100001000001101110101111011110100001100111001111000101021211221222121121211111111222211122221221211122112212211122222112112221111111111111111111111", "positions_angstrom": [[9.99, 1.163, 5.502], [3.564, 10.159, 9.435], [7.997, 6.94, 16.119], [6.334, 0.602, 7.292], [10.451, 8.46, 9.467], [7.244, 5.0, 12.578], [8.293, 4.025, 11.85], [10.048, 9.327, 11.994], [8.33, 4.993, 7.995], [7.31, 4.896, 9.259], [0.348, 1.805, 9.377], [4.416, 8.864, 9.923], [7.337, 0.835, 11.274], [10.425, 3.02, 10.338], [10.016, 8.405, 7.883], [2.273, 7.023, 7.112], [2.165, 5.665, 6.214], [6.679, 6.297, 11.76], [5.89, 4.426, 8.578], [10.462, 2.546, 6.292], [2.137, 4.033, 8.284], [7.879, 7.685, 6.069], [3.853, 5.044, 12.061], [8.198, 4.75, 6.378], [9.816, 9.944, 7.382], [5.176, 10.099, 6.74], [4.969, 8.501, 6.962], [7.59, 0.715, 6.274], [7.426, 1.363, 12.82], [7.062, 6.214, 10.173], [8.616, 7.689, 7.507], [5.104, 6.092, 12.081], [0.49, 4.126, 11.355], [9.691, 9.554, 10.463], [2.608, 6.528, 8.637], [7.811, 3.778, 10.314], [9.007, 10.452, 6.057], [1.275, 3.481, 12.566], [3.594, 4.737, 10.471], [6.992, 10.168, 10.235], [3.949, 1.525, 11.336], [3.49, 7.952, 6.518], [6.454, 7.487, 16.03], [8.174, 9.093, 10.248], [9.995, 0.545, 9.923], [5.876, 1.713, 13.231], [8.546, 9.016, 5.305], [9.669, 4.886, 11.93], [6.987, 0.029, 8.657], [0.841, 7.789, 7.162], [8.214, 6.169, 5.535], [1.482, 3.083, 5.931], [3.694, 7.938, 10.977], [4.298, 2.039, 12.839], [6.249, 7.796, 6.224], [5.566, 3.624, 7.18], [2.433, 5.133, 9.433], [7.711, 6.299, 19.183], [1.93, 1.593, 9.558], [2.477, 4.132, 6.699], [10.492, 2.224, 7.874], [8.444, 2.638, 12.609], [5.652, 9.485, 10.784], [1.951, 10.324, 11.529], [2.745, 5.798, 12.922], [5.664, 2.043, 7.492], [4.088, 3.887, 6.551], [4.992, 8.235, 8.551], [2.845, 0.642, 10.507], [6.736, 4.058, 6.131], [1.15, 5.321, 10.428], [9.41, 3.754, 5.948], [3.358, 0.476, 22.391], [8.507, 0.601, 20.227], [1.945, 5.733, 22.876], [4.353, 2.216, 19.752], [2.181, 9.242, 20.616], [8.566, 2.234, 24.356], [8.568, 9.23, 24.357], [2.568, 4.241, 16.308], [0.83, 0.483, 22.591], [6.081, 3.984, 22.591], [0.508, 9.234, 24.403], [1.521, 5.513, 17.759], [9.862, 0.482, 23.983], [6.395, 5.21, 17.228], [1.82, 0.785, 18.89], [1.946, 9.232, 22.876], [3.607, 5.748, 18.882], [8.567, 5.734, 24.358], [0.576, 2.303, 15.425], [0.378, 3.682, 20.277], [7.164, 2.062, 20.716], [5.954, 7.932, 17.532], [10.222, 5.084, 19.071], [4.422, 10.205, 19.11], [3.007, 7.313, 20.206], [6.296, 2.606, 18.884], [8.609, 7.477, 22.399], [3.316, 9.23, 24.349], [8.61, 0.478, 22.4], [0.507, 2.234, 24.404], [1.033, 9.449, 18.721], [1.922, 3.715, 18.827], [1.516, 8.408, 15.313], [6.082, 0.485, 22.591], [3.356, 3.98, 22.393], [0.828, 3.983, 22.588], [4.609, 7.483, 23.978], [1.976, 6.708, 16.177], [7.198, 9.234, 22.884], [1.944, 2.234, 22.876], [1.78, 9.61, 16.913], [5.756, 2.233, 24.404], [5.552, 4.372, 19.862], [7.144, 0.605, 18.547], [1.538, 7.435, 18.803], [4.609, 0.482, 23.976], [9.862, 3.982, 23.982], [3.522, 4.016, 20.183], [2.081, 2.459, 20.882], [0.831, 7.482, 22.59], [6.083, 7.484, 22.593], [5.788, 6.112, 18.854], [4.609, 3.982, 23.977], [5.756, 5.732, 24.405], [9.68, 9.952, 18.952], [6.101, 9.325, 19.067], [7.234, 9.458, 20.695], [7.196, 2.234, 22.883], [3.314, 2.231, 24.346], [3.316, 5.734, 24.348], [0.509, 5.732, 24.403], [9.862, 7.482, 23.982], [2.096, 5.561, 20.839], [8.538, 5.272, 17.661], [3.358, 7.478, 22.391], [10.326, 5.18, 16.584], [9.876, 2.094, 20.069], [8.607, 3.981, 22.4], [7.197, 5.734, 22.885], [5.756, 9.235, 24.404], [3.178, 0.689, 20.286], [5.396, 6.591, 15.134], [8.742, 8.442, 14.091], [7.799, 3.316, 15.288], [6.433, 8.845, 15.086], [4.38, 3.688, 12.773], [8.202, 0.468, 13.877], [1.499, 7.752, 11.862], [0.75, 1.042, 13.39], [0.401, 7.158, 14.008], [8.051, 3.344, 18.111], [4.893, 8.114, 13.507], [0.04, 9.787, 14.919], [5.645, 4.053, 15.315], [4.975, 7.72, 19.949], [7.033, 7.667, 12.449], [5.204, 2.49, 17.158], [8.863, 1.687, 16.336], [2.78, 8.804, 13.88], [2.717, 1.911, 16.821], [3.314, 1.602, 14.016], [1.14, 4.874, 14.701]]}, "notes_on_the_results": {"known_limit": "Where our DFT code holds a lanthanide's 4f shell in the core, it uses pslibrary's PAW files with an added f projector. That projector was set by agreement with VASP, so a repeat in VASP isn't wholly independent. "}, "run_times": ["melt and quench of 2 cells with the learned potential PET-MAD, 64 runs (164 atoms): 2,032 to 6,404 s each on 4 vCPUs (AMD EPYC, Intel Xeon).", "r²SCAN relaxation in our DFT code, 127 runs (164 atoms): 385 to 2,608 s each on 16 vCPUs (AMD EPYC, Intel Xeon).", "HSE06 single point in our DFT code, 4 runs (164 atoms): 927 to 1,540 s each on 16 vCPUs (AMD EPYC)."]}